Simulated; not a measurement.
{"film": "amorphous InGaZnO₄ of low density (5.24 g/cm³)", "defect": "one H in an oxygen vacancy", "method": "Plane-wave PAW DFT in VASP 6.6.1, with the potentials In_d, Ga_d_GW, Zn, O and H, at 450 eV, in a periodic amorphous cell of about 72 metal atoms, made self-consistent at the one k-point (¼, ¼, ¼). Each run begins with a rough one in PBEsol, which in a charged cell gives a BRMIX warning, as it starts from neutral atoms. Every run is a single point at a structure that r²SCAN relaxed in our DFT code, in a cell that a learned potential had quenched. A defect's structure is a minimum from a search about one site. It needn't be the lowest there, nor its charge the stable one. The cell has one defect for about 100 O, and a uniform background cancels any charge. Its O are matched to the perfect film's by the least movement, which also names any vacant site, and a distance from the defect is from the nearest of that site and its H. r²SCAN and LAK are meta-GGAs, and HSE06 is a screened hybrid. A hyperfine coupling, as ESR or ENDOR sees it, is between the cell's one unpaired electron and a nucleus, with the atoms at rest, scalar relativity and no spin–orbit coupling. It has an isotropic (Fermi contact) part and a dipolar one, and its principal values include both. The core's polarisation is included for O, and left out for the metals. The nuclear g-factors are 5.586 for ¹H, −0.758 for ¹⁷O, 1.231 for ¹¹⁵In, 1.344 for ⁶⁹Ga and 0.350 for ⁶⁷Zn, from PySCF's table. An atom's spin is that within its own sphere, so the atoms' spins add up to less than one, and H's small sphere holds only about 37% of a neutral H atom's. The spread is the share of the atoms over which the spin lies, by the participation ratio of their spins' sizes. The pattern's standard deviation is that in field of all the ESR lines together, resolved splittings included, from the couplings of all the cell's In, Ga and H, taken as those isotopes, over all directions, at a g of 2 and in a much greater field. It isn't one line's width, and where one nucleus gives most of it, ESR may see separate lines. In, Ga and Zn count as bonded to O within 2.65, 2.35 and 2.5 Å, and to H within 2.45, 2.2 and 2.25, and H to O within 1.3.", "film's_making": "The film is modelled by 8 cubic, periodic and stoichiometric cells of 168 atoms, with no surface and no hydrogen of their own. A learned potential cooled each from a melt, at 10 K/ps from 1,900 to 700 K, in a swollen box that it then released, which left it less dense, with wider voids. r²SCAN relaxed the cells to zero pressure, though a cube keeps a shear stress of about 1 GPa, and aged them: it put a vacancy (neutral, and +2) or a proton at each O, or a hydride beside each metal atom, relaxed, undid that and relaxed again, and kept any form that was over 0.04 eV lower with no O–O or metal–metal bond. A wider search can still find lower ones. A sputtered or ALD film isn't made so, and its structure may differ.", "known_errors": "Such a form is almost never the stable one, and many sites have none. Of about 2,100, 99% lay over the mean of the two neighbouring charges in HSE06, and a neutral H atom by 1.7 to 3.2 eV. In eight small radicals in r²SCAN, each element's largest principal values were on average within 3% of those of PySCF with all electrons. In another, whose spin lies in a p orbital of O, r²SCAN's isotropic part there was 50% too large, and HSE06's 4%. At a Zn with spin in its d shell, the core's term that is left out can exceed the isotropic coupling. In six defects' cells in r²SCAN, four k-points moved the largest isotropic coupling by at most 3%, though in three the gap closed, so a larger cell, which wasn't tried, might not hold the electron so. LAK's and HSE06's values are at r²SCAN's structure, and would differ at their own. No second code has repeated a film.", "lab_check": "Against the largest principal values at ten nuclei, of interstitial Zn in ZnSe, H in CaF₂, muonium in MgO and the radicals ZnH, GaO and InO, HSE06's median miss was 5%, with eight within 30%, which passes our bars of 15% and three quarters. r²SCAN's was 5%, and LAK's 6%. But the only Ga and In among them, in GaO and InO, were 46 and 68% too small in HSE06, 30 and 44% in r²SCAN, and 10 and 12% in LAK. We found no measured coupling of a vacancy, or in a film.", "series": "Hyperfine couplings: single H atoms in oxygen vacancies in amorphous InGaZnO₄ of low density (5.24 g/cm³)", "cell": {"name": "cell 6, site 159", "atoms_with_no_defect": "In24 Ga24 Zn24 O96", "side_Å": 13.49, "film's_density_g/cm³": 5.24}, "charge": "0", "hydrogen_is": "H on metal", "metals_about_the_vacant_site_in_the_perfect_film": "In2Ga", "atoms_within_4_Å_of_the_defect_or_described_below,_by_their_numbers_in_this_cell,_xyz_in_Å": "the vacant site: 0.22 0.18 0.03; H 167: 0.00 0.00 0.00; Ga 46: -1.06 -1.11 0.48; In 19: 2.16 0.42 1.18; In 9: 1.28 -0.34 -2.09; O 115: 2.31 1.22 -0.94; O 79: 2.40 -1.45 0.12; O 76: -1.75 -0.53 2.08; O 154: -2.19 -1.46 -0.92; O 129: -0.25 -2.72 0.83; In 17: -0.60 2.41 1.62; O 124: 0.50 -2.25 -1.89; O 152: 1.19 -0.24 2.84; O 119: -0.16 0.90 -2.92; O 149: 1.60 2.56 1.41; Ga 44: 1.23 -2.86 -0.32; In 5: 1.65 3.30 -0.61; Zn 60: -1.36 -2.18 -2.52; O 159: -0.44 3.60 -1.17; In 12: -1.39 3.96 4.50; In 21: -4.14 1.96 0.88; Zn 54: 3.13 3.83 1.94; O 135: -2.48 3.37 1.16", "electrons": "one more than O²⁻, OH⁻, H⁻ and H₂ need", "spin's_spread": {"r²SCAN": 0.035, "LAK": 0.032, "HSE06": 0.027}, "atom_with_the_most_spin_in_its_sphere": {"r²SCAN": "In 17", "LAK": "In 17", "HSE06": "In 17"}, "nuclei,_which_are_any_H_and_the_atoms_with_the_most_spin_or_contact_density": [{"nucleus": "¹H of atom 167", "neighbours_(and_how_many_O_each_metal_has)": "Ga at 1.61 Å (3 O); nearest O at 2.77 and 2.77 Å", "spin_in_s,_p_and_d": {"r²SCAN": "0.010 0.001 0.000", "LAK": "0.010 0.001 0.000", "HSE06": "0.008 0.001 0.000"}, "isotropic_coupling_MHz": {"r²SCAN": 40.6, "LAK": 42.6, "HSE06": 33.4}, "principal_values_MHz": {"r²SCAN": [36.8, 38.0, 46.8], "LAK": [38.6, 39.9, 49.4], "HSE06": [29.3, 30.5, 40.5]}}, {"nucleus": "¹¹⁵In of atom 17", "neighbours": "O at 2.06, 2.15 and 2.21 Å; nearest metal In at 3.29 Å", "from_the_defect_Å": 2.86, "in_the_perfect_film": "O at 2.03, 2.04, 2.08, 2.18 and 2.47 Å; nearest metal Ga at 2.85 Å", "moved_from_there_Å": 2.37, "spin_in_s,_p_and_d": {"r²SCAN": "0.201 0.049 0.005", "LAK": "0.217 0.055 0.001", "HSE06": "0.241 0.046 0.008"}, "isotropic_coupling_MHz": {"r²SCAN": 6609, "LAK": 7038, "HSE06": 7090}, "principal_values_MHz": {"r²SCAN": [6554, 6562, 6711], "LAK": [6970, 6982, 7163], "HSE06": [7029, 7041, 7199]}}, {"nucleus": "¹⁷O of atom 149", "neighbours_(and_how_many_O_each_metal_has)": "Zn at 2.06 Å (4 O), In at 2.16 Å (5 O), In at 2.21 Å (3 O), In at 2.22 Å (5 O)", "from_the_defect_Å": 3.08, "in_the_perfect_film": "Zn at 2.03 Å (4 O), In at 2.04 Å (5 O), In at 2.17 Å (5 O), In at 2.29 Å (6 O)", "moved_from_there_Å": 0.33, "spin_in_s,_p_and_d": {"r²SCAN": "0.014 0.072 0.000", "LAK": "0.013 0.079 0.000", "HSE06": "0.015 0.075 0.000"}, "isotropic_coupling_MHz": {"r²SCAN": -126, "LAK": -126, "HSE06": -137}, "principal_values_MHz": {"r²SCAN": [-112, -113, -154], "LAK": [-112, -112, -153], "HSE06": [-122, -122, -168]}}, {"nucleus": "¹⁷O of atom 135", "neighbours_(and_how_many_O_each_metal_has)": "Zn at 2.06 Å (4 O), Ga at 2.09 Å (5 O), In at 2.15 Å (3 O), In at 2.19 Å (5 O)", "from_the_defect_Å": 4.33, "in_the_perfect_film": "Ga at 1.91 Å (4 O), Zn at 2.13 Å (4 O), In at 2.22 Å (5 O), In at 2.25 Å (5 O)", "moved_from_there_Å": 0.5, "spin_in_s,_p_and_d": {"r²SCAN": "0.011 0.059 0.000", "LAK": "0.011 0.066 0.000", "HSE06": "0.012 0.060 0.000"}, "isotropic_coupling_MHz": {"r²SCAN": -104, "LAK": -102, "HSE06": -111}, "principal_values_MHz": {"r²SCAN": [-92, -93, -127], "LAK": [-91, -91, -126], "HSE06": [-98, -99, -136]}}, {"nucleus": "⁶⁷Zn of atom 54", "neighbours": "O at 1.96, 2.00, 2.01 and 2.06 Å; nearest metal In at 3.00 Å", "from_the_defect_Å": 5.05, "in_the_perfect_film": "O at 1.95, 1.98, 2.00 and 2.03 Å; nearest metal Zn at 2.98 Å", "moved_from_there_Å": 0.26, "spin_in_s,_p_and_d": {"r²SCAN": "0.007 0.005 0.002", "LAK": "0.006 0.005 0.002", "HSE06": "0.006 0.005 0.002"}, "isotropic_coupling_MHz": {"r²SCAN": 30.8, "LAK": 27.0, "HSE06": 27.4}, "principal_values_MHz": {"r²SCAN": [29.6, 29.9, 33.1], "LAK": [25.7, 25.9, 29.3], "HSE06": [26.2, 26.4, 29.7]}}, {"nucleus": "¹¹⁵In of atom 12", "neighbours": "O at 2.06, 2.08, 2.09, 2.17 and 2.28 Å; nearest metal Zn at 3.12 Å", "from_the_defect_Å": 6.07, "in_the_perfect_film": "O at 2.03, 2.03, 2.17, 2.25 and 2.28 Å; nearest metal Zn at 3.08 Å", "moved_from_there_Å": 0.92, "spin_in_s,_p_and_d": {"r²SCAN": "0.004 0.001 0.000", "LAK": "0.004 0.001 0.000", "HSE06": "0.004 0.001 0.000"}, "isotropic_coupling_MHz": {"r²SCAN": 136, "LAK": 101, "HSE06": 115}, "principal_values_MHz": {"r²SCAN": [134, 135, 140], "LAK": [99, 99, 104], "HSE06": [112, 113, 119]}}, {"nucleus": "¹¹⁵In of atom 21", "neighbours": "O at 2.05, 2.10, 2.13, 2.18 and 2.19 Å; nearest metal Zn at 2.99 Å", "from_the_defect_Å": 4.66, "in_the_perfect_film": "O at 2.05, 2.08, 2.10, 2.16 and 2.22 Å; nearest metal Zn at 2.97 Å", "moved_from_there_Å": 0.2, "spin_in_s,_p_and_d": {"r²SCAN": "0.004 0.001 0.000", "LAK": "0.003 0.000 0.000", "HSE06": "0.004 0.001 0.000"}, "isotropic_coupling_MHz": {"r²SCAN": 117, "LAK": 79, "HSE06": 103}, "principal_values_MHz": {"r²SCAN": [115, 115, 120], "LAK": [77, 78, 81], "HSE06": [102, 102, 107]}}], "ESR_pattern's_standard_deviation_mT": {"whole": {"r²SCAN": 678.6, "LAK": 722.4, "HSE06": 727.8}, "without_the_nucleus_that_adds_most": {"r²SCAN": 23.3, "LAK": 16.1, "HSE06": 19.0}}, "run_times": ["r²SCAN single point with spin, and hyperfine couplings, in VASP (168 atoms): 3,876 s on 16 vCPUs (AMD EPYC).", "LAK single point with spin, and hyperfine couplings, in VASP (168 atoms): 2,517 s on 16 vCPUs (AMD EPYC).", "HSE06 single point with spin, and hyperfine couplings, in VASP (168 atoms): 2,765 s on 32 vCPUs (Intel Xeon)."]}